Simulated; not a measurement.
{"material": "Pm-3m ErMg(100) on Fm-3m ZrC(100)", "family": "joints between two conductors", "design": {"substrate": "ZrC", "film": "ErMg", "fit": 1}, "method": "One abrupt interface between two stoichiometric slabs in vacuum, at 0 K, with the film strained to the substrate. Indices are on the axes of each space group's standard setting. Each crystal was relaxed beforehand in r²SCAN+rVV10 in VASP. The learned potential PET-MAD ranked its faces and endings, and with D3 chose the arrangement, and but for magnetic metals and some other magnets set the film's thinning and inner displacements and each slab's far face, which DFT holds as they are. r²SCAN+rVV10 in our DFT code (PAW, 480 eV, dipole correction) relaxed up to 6 Å on each side of the interface, and the same atoms of each slab alone, for up to three pairs of endings. The values are those of the pair with the highest work of separation less the cost of its two cuts, which is the potential's less what the bare slabs gain in DFT.", "check_against_measurements": {"summary": "The works were compared with published values for 30 pairs. The 6 pairs of solid elements, whose values rest on estimated surface energies, were 0.27 J/m² off (root mean square), but the 24 of a metal on a carbide, nitride or boride, mostly measured as liquid drops and then raised by 28% (the median by which the solid metals' calculated surface energies exceed their liquids' measured surface tensions), were 1.3 J/m² too high on average, and their differences hardly beat predicting none (1.15 against 1.26 J/m²). The work functions of 41 faces, nearly all of elements, were 0.31 eV off, and 0.11 eV too low on average. Works between other compounds, and the distance, are unchecked. About a fifth of the library was added after this comparison: most of its magnets, ordered alloys and semimetals, every crystal of over 24 atoms, and those with Pr, Nd or a noble gas.", "properties": {"work of separation": {"bar": "missed, with an error in a change of 1.18 J/m², against a bar of 0.45 and 1.44 for predicting no change", "least_change_taken_as_resolved": "1.45 J/m²"}, "contact potential": {"bar": "missed, with an error in a change of 0.41 eV, against a bar of 0.30 and 0.82 for predicting no change", "least_change_taken_as_resolved": "0.45 eV"}}}, "warnings": ["The 4f electrons of Er are held in the core, as for a trivalent atom, by pslibrary's PAW files with an added f projector that was set by agreement with VASP.", "Nothing tests how far the two crystals would react in time, or whether this interface could be grown. Other faces, endings or oxygen contents can give very different values."], "caution": "Some of these results are doubtful; see the notes after them.", "substrate": {"formula": "ZrC", "space_group": "Fm-3m", "lattice_lengths_A": [4.705, 4.705, 4.705], "face": "(100)", "cells_in_the_ending": 1, "outer_planes_before_relaxing": "ZrC, ZrC at 2.4 Å", "on_the_relaxed_bare_face": "each element's outermost atom lies at a depth of 0.0 Å for C and 0.0 Å for Zr", "bare_work_function_eV": 3.95}, "film": {"formula": "ErMg", "space_group": "Pm-3m", "lattice_lengths_A": [3.749, 3.749, 3.749], "face": "(100)", "cells_in_the_ending": 1, "outer_planes_before_relaxing": "Er, Mg at 1.9 Å", "on_the_relaxed_bare_face": "each element's outermost atom lies at a depth of 0.0 Å for Er and 1.8 Å for Mg", "note": "The lattice lengths are the unstrained crystal's, and the bare levels the strained film's.", "bare_work_function_eV": 3.1}, "fit": "4 cells of ErMg(100) on 5 of ZrC(100), with [001] along [01-3], in 55.4 Å² and 82 atoms; the film is strained by −0.8% and −0.8% in the plane and +1.0% along its normal", "values": {"work_of_separation_J_per_m2": 2.32, "shortest_distance_across_A": 2.39, "contact_potential_eV": -0.85}, "standard_errors": {}, "definitions": {"work_of_separation_J_per_m2": "The energy to part the interface into two relaxed slabs, with the film still strained.", "shortest_distance_across_A": "The shortest distance between an atom of the substrate and one of the film.", "contact_potential_eV": "The film's work function less the substrate's, on the bare faces that join."}, "search": ["the learned potential PET-MAD, with D3's dispersion, relaxed 32 placings of 2 pairs of endings, and has a work of separation of 2.50 J/m² for this one", "ZrC ends, before relaxing and in one cell of its face, in ZrC, ZrC at 2.4 Å", "ErMg ends, before relaxing and in one cell of its face, in Er, Mg at 1.9 Å", "the potential has no spin, and was given Y in place of Er"], "other_endings": ["in the same DFT with ErMg ending in Mg, Er at 1.9 Å, which ranks 0.65 J/m² behind: contact potential −0.39 eV and work of separation 1.69 J/m², with a bare work function of 3.56 eV for ErMg and Mg–C nearest across (its joined cell's furthest atom, of Er, moved 1.68 Å; less sure, for a rearranged joined cell)"], "bonding": "shortest distance across 2.39 Å (Er–C, the film's atom first); contacts within 1.17 times their covalent radii and 0.7 Å of both atoms' shortest: Er–C 7.2 per nm² at 2.39 Å", "structure": {"cell_A": [[3.327, 6.654, 0.0], [-6.654, 3.327, 0.0], [0.0, 0.0, 40.32]], "symbols": "Zr C Zr C Zr C Zr C Zr C Zr C Zr C Zr C Zr C Zr C Zr C Zr C Zr C Zr C Zr C Zr C Zr C Zr C Zr C Zr C Zr C Zr C Zr C Zr C Zr C Mg Er Mg Er Mg Er Mg Er Mg Er Mg Er Mg Er Mg Er Mg Er Mg Er Mg Er Mg Er Mg Er Mg Er Mg Er Mg Er", "substrate_atoms": 50, "positions_from_the_learned_potential_A": [[-3.33, 3.33, 7.37], [-1.67, 4.99, 7.29], [-1.66, 4.99, 9.66], [-3.33, 3.33, 9.62], [-3.33, 3.33, 11.98], [-1.66, 4.99, 11.98], [-1.67, 5.0, 14.3], [-3.33, 3.32, 14.35], [-3.35, 3.31, 16.54], [-1.67, 4.98, 16.78], [-3.33, 6.65, 7.37], [-1.67, 8.31, 7.29], [-1.66, 8.32, 9.66], [-3.33, 6.65, 9.62], [-3.33, 6.65, 11.98], [-1.66, 8.32, 11.98], [-1.67, 8.31, 14.3], [-3.33, 6.65, 14.38], [-3.32, 6.65, 16.64], [-1.65, 8.31, 16.78], [3.32, 6.65, 7.37], [-4.99, 4.99, 7.29], [-4.99, 4.99, 9.66], [3.32, 6.65, 9.62], [0.0, 0.0, 11.98], [-4.99, 4.99, 11.98], [-4.98, 5.0, 14.3], [-6.65, 3.33, 14.35], [-6.63, 3.34, 16.54], [-5.0, 5.0, 16.78], [-0.0, 3.33, 7.37], [1.66, 4.99, 7.29], [1.66, 4.99, 9.66], [-0.0, 3.33, 9.62], [0.0, 3.33, 11.98], [1.66, 4.99, 11.98], [1.68, 4.98, 14.3], [-0.0, 3.33, 14.35], [-0.01, 3.35, 16.54], [1.68, 5.0, 16.78], [-0.0, 6.65, 7.37], [-1.67, 1.66, 7.29], [-1.66, 1.66, 9.66], [-0.0, 6.65, 9.62], [0.0, 6.65, 11.98], [-1.66, 1.66, 11.98], [-1.66, 1.66, 14.28], [0.01, 6.64, 14.35], [0.02, 6.63, 16.54], [-1.66, 1.67, 16.78], [-1.67, 1.64, 33.03], [-0.84, 7.46, 31.02], [-1.67, 1.64, 29.06], [-0.84, 7.46, 27.14], [-1.67, 1.64, 25.25], [-0.84, 7.46, 23.31], [-1.67, 1.64, 21.26], [-1.12, 8.03, 19.13], [-0.01, 4.97, 33.03], [-2.5, 4.14, 31.02], [-0.01, 4.97, 29.06], [-2.5, 4.14, 27.14], [-0.01, 4.97, 25.25], [-2.51, 4.14, 23.3], [0.0, 4.97, 21.48], [-1.94, 4.43, 19.14], [-5.0, 3.3, 33.03], [2.49, 5.8, 31.02], [-5.0, 3.3, 29.06], [2.49, 5.8, 27.14], [-5.0, 3.31, 25.25], [2.49, 5.8, 23.32], [-5.01, 3.31, 21.48], [1.93, 5.52, 19.13], [-3.33, 6.63, 33.03], [0.82, 2.47, 31.02], [-3.33, 6.63, 29.06], [0.82, 2.47, 27.14], [-3.33, 6.63, 25.25], [0.83, 2.48, 23.31], [-3.33, 6.64, 21.21], [-5.55, 5.25, 19.14]], "relaxed_positions_A": [[-3.33, 3.33, 7.37], [-1.67, 4.99, 7.29], [-1.66, 4.99, 9.66], [-3.33, 3.33, 9.62], [-3.33, 3.33, 11.98], [-1.66, 4.99, 11.98], [-1.68, 4.99, 14.3], [-3.33, 3.33, 14.37], [-3.35, 3.3, 16.57], [-1.68, 4.96, 16.79], [-3.33, 6.65, 7.37], [-1.67, 8.31, 7.29], [-1.66, 8.32, 9.66], [-3.33, 6.65, 9.62], [-3.33, 6.65, 11.98], [-1.66, 8.32, 11.98], [-1.67, 8.3, 14.3], [-3.33, 6.65, 14.39], [-3.33, 6.65, 16.66], [-1.64, 8.3, 16.79], [3.32, 6.65, 7.37], [-4.99, 4.99, 7.29], [-4.99, 4.99, 9.66], [3.32, 6.65, 9.62], [0.0, 0.0, 11.98], [-4.99, 4.99, 11.98], [-4.99, 5.0, 14.3], [-6.65, 3.33, 14.37], [-6.63, 3.35, 16.57], [-5.02, 5.01, 16.79], [-0.0, 3.33, 7.37], [1.66, 4.99, 7.29], [1.66, 4.99, 9.66], [-0.0, 3.33, 9.62], [0.0, 3.33, 11.98], [1.66, 4.99, 11.98], [1.68, 4.99, 14.3], [-0.0, 3.33, 14.37], [-0.02, 3.35, 16.57], [1.68, 5.02, 16.79], [-0.0, 6.65, 7.37], [-1.67, 1.66, 7.29], [-1.66, 1.66, 9.66], [-0.0, 6.65, 9.62], [0.0, 6.65, 11.98], [-1.66, 1.66, 11.98], [-1.66, 1.66, 14.28], [0.0, 6.65, 14.37], [0.02, 6.63, 16.57], [-1.66, 1.66, 16.75], [-1.67, 1.65, 32.8], [-0.84, 7.47, 30.79], [-1.67, 1.65, 28.83], [-0.84, 7.47, 26.91], [-1.67, 1.65, 25.01], [-0.82, 7.44, 23.14], [-1.67, 1.65, 21.15], [-1.21, 8.02, 19.12], [-0.0, 4.97, 32.8], [-2.5, 4.14, 30.79], [-0.0, 4.97, 28.83], [-2.5, 4.14, 26.91], [-0.01, 4.98, 25.01], [-2.53, 4.13, 23.14], [-0.0, 4.97, 21.37], [-1.95, 4.52, 19.13], [-5.0, 3.31, 32.8], [2.49, 5.81, 30.79], [-4.99, 3.31, 28.83], [2.49, 5.81, 26.91], [-5.0, 3.31, 25.01], [2.52, 5.82, 23.14], [-5.0, 3.31, 21.37], [1.95, 5.44, 19.12], [-3.33, 6.64, 32.8], [0.83, 2.48, 30.79], [-3.33, 6.64, 28.83], [0.83, 2.48, 26.91], [-3.33, 6.64, 25.01], [0.81, 2.51, 23.14], [-3.33, 6.65, 21.2], [-5.45, 5.27, 19.13]], "largest_force_eV_per_A": 0.03}, "notes_on_the_results": {"known_limit": "Where our DFT code holds a lanthanide's 4f shell in the core, it uses pslibrary's PAW files with an added f projector. That projector was set by agreement with VASP, so a repeat in VASP isn't wholly independent. "}, "run_times": ["structure search with the learned potential PET-MAD and D3 (82 atoms): 86 s on 16 vCPUs (AMD EPYC).", "r²SCAN+rVV10 relaxation of a slab in our DFT code, 5 runs (32 to 82 atoms): 45 to 170 s each on 16 vCPUs (AMD EPYC, Intel Xeon).", "r²SCAN+rVV10 single point of a slab in our DFT code, 5 runs (32 to 82 atoms): 11 to 148 s each on 16 vCPUs (AMD EPYC, Intel Xeon)."]}